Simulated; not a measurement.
{"reaction": "[VOF(OH)₂] + H₂O + e⁻ ⇌ [VOF(OH)₂(H₂O)]⁻", "what": "Reduction of V(V) with 1 × fluoride, at a net charge of 0, to V(IV), with no proton", "ligand": {"name": "fluoride", "as_a_neutral_molecule": "HF", "SMILES_without_its_movable_protons,_and_with_its_donors_numbered": "[F-:1]"}, "about": "An equilibrium in water at 25 °C and infinite dilution, of the sort that decides what wet etches, cleans and polishes dissolve and keep in solution. A complex here has one central atom, and is given in its lowest form found, with whatever number of bound waters that has. Ions and ligands are crossed to fill series, so many of these species would really precipitate, polymerise or react further, or form too slowly to be seen, and none of that is considered.", "series": ["Reduction of M(V) with 1 × fluoride, at a net charge of 0, to M(IV), with no proton", "Reduction of V(V) with 1 × L, at a net charge of 0, to V(IV), with no proton", "Reduction of V(V) with n × fluoride, at a net charge of 0, to V(IV), with no proton", "Reduction of V(V) with 1 × fluoride, at a net charge of q, to V(IV), with no proton"], "method": {"solvent": "There are two models of the water, both inside a continuum. The fuller one gives each solute 12 explicit outer waters, beyond any that are bound to its centre. The other has no outer waters. The continuum has no hydrogen bonds, and hydrates small or highly charged ions too weakly, so without outer waters a reaction that neutralises charge is often too favourable by many powers of ten.", "structures": "The learned potential OrbMol-v2, with a cheap continuum and corrections from DFT, searched the number of bound waters, the donors, the protons' places, the shape and the conformation. The lowest forms were then relaxed in B3LYP-D4 by PySCF, in C-PCM water with SMD's radii, with def2-SVP on H to F, def2-TZVP on heavier atoms (less the main groups' f functions), and diffuse functions on N, chalcogens and halogens. They were ranked by their free energy in ωB97M-V, the main method, less 8 kJ/mol for each bound water, which is our estimate of its gain from outer waters. The lowest was given outer waters, as were any close second and any likely form with one or two more bound waters, which may last only among outer ones. The lowest of those was then taken, by that method and the potential's vibrations, or by DFT's own where those were in doubt. It's used in every method. The model with no outer waters uses the form from which that cluster was begun, which needn't be its own lowest. Except under its clusters, a species is described below as it is with no outer waters.", "outer_waters": "The learned potential searched about 250 arrangements of the outer waters on that form, and B3LYP-D4 relaxed the whole of the likeliest cluster in which the solute keeps its protons and ligands. Its vibrations are from one-sided differences of DFT's forces, less the potential's estimate of their anharmonic error. A solute X has the chemical potential of X(H₂O)₁₂, less that of (H₂O)₁₂ at a twelfth of the liquid's concentration. One minimum so stands for the liquid's many arrangements. Bound waters may come off as it relaxes, which leaves more than 12 outer ones, and those further ones are subtracted at water's own chemical potential. The solute's conformation isn't searched again among the waters, so it may keep an inner hydrogen bond that they would really open. A free ligand, or an ion with only water's ligands, usually has the mean of two or three independent searches. Any CCSD(T) value with outer waters is ωB97M-V's, plus what CCSD(T) changes in the reaction without them, in which each proton is for this counted as H₃O⁺ less H₂O. There is none if a species has another form among the waters.", "free_energies": "All methods share the terms for nuclear motion: a rigid rotor with B3LYP-D4's unscaled harmonic vibrations, from differences of its forces, with Grimme's free-rotor entropy for modes under about 100 cm⁻¹. Small imaginary wavenumbers, which waters' nearly free turns often give, count as real. The terms include the spin's multiplicity and the symmetry number, which for a complex and its clusters is that of its donors on the nearest ideal polyhedron, halved if it's chiral and its ligand isn't. A linear complex has the whole molecule's, if that is larger. Other forms, conformers and orbital degeneracy aren't counted. Solutes are at 1 mol/L, and water is the pure liquid.", "stand_ins": "So it searched again, with a closed-shell element standing in for the centre, for the outer waters of [VOF(OH)₂], and for the forms and outer waters of [VOF(OH)₂(H₂O)]⁻. DFT relaxed both results with the real element, and the second was taken if it was clearly lower or a new form.", "energies": "Final energies are single points by PySCF, in the def2-TZVPD basis with density fitting, in SMD's continuum of water at 25 °C, with SMD18's radii for Br and I and at least 2 Å for each metal. Elements past Kr have def2's scalar-relativistic core potentials, and there is no other relativity, no spin–orbit coupling and no counterpoise correction. The second continuum is C-PCM, with 1.2 times the van der Waals radii (1.32 Å for H, and at least 2.4 Å for metals) and no surface tensions. The values in a vacuum are on the same structures. There most ions with two or more negative charges don't bind their last electrons, which only the basis holds in. Open shells are unrestricted. Several fillings of the centre's open shell were tried where its levels lie close.", "water": "With outer waters, a water molecule's chemical potential is the step from (H₂O)₁₂ to (H₂O)₁₃, by the means of about 16 searches of each. Without them, it's that of one molecule in the continuum, at 55.34 mol/L.", "protons": "With outer waters, the proton's chemical potential is calculated, as the step from (H₂O)₁₂ to H⁺(H₂O)₁₂. Without them it isn't calculated: its hydration free energy is −1112.5 kJ/mol, which Tissandier and colleagues derived from measurements (as given by Kelly, Cramer and Truhlar, J. Phys. Chem. B 111, 408).", "electrons": "The electron is at the standard hydrogen electrode, with H₂ gas at 1 bar calculated in the same method.", "properties": "Charges, spins and Wiberg's bond orders are of ωB97M-V's orbitals in SMD, in intrinsic atomic orbitals that are built on the free atoms' Hartree–Fock orbitals. The frontier levels are that calculation's too, where the lowest empty one is often a diffuse state, and the dipole is about the centre of mass.", "tests": "Of 464 species that were searched again with twice the starts, 13 came out over 14 kJ/mol lower with outer waters, which is 2.5 powers of ten in a constant, and 13 as much higher. The largest fall was 25 kJ/mol. Of 925 searches of outer waters on ions that had several, 1 ended over 25 kJ/mol above their middle one, or the lower of two. Such a stray is left out, but wouldn't be noticed in a complex with a ligand, which nearly always has only one. In 189 reactions with no outer waters, ωB97M-V/def2-QZVPPD was 2.9 kJ/mol from the main method on average (4.2% of their free energies' mean size). In 189 reactions with no outer waters, ωB97M-V by Psi4 was 0.9 kJ/mol from the main method on average (1.3% of their free energies' mean size).", "runs": "The runs below include those on rival forms, whose warnings needn't apply to the forms that are used."}, "doubts": ["Some of these results are doubtful; see the notes after them."], "results": [{"model": "with 12 outer waters", "equation": "[VOF(OH)₂] + H₂O + e⁻ ⇌ [VOF(OH)₂(H₂O)]⁻", "known_error": "Against 76 potentials that were measured, or follow from measured constants, ωB97M-V's values with 12 outer waters were 0.20 V off on average (34% of their mean size), with a mean error of +0.12. The other methods' average misses were: PBE0-D3(BJ) 0.19, r²SCAN-D4 0.31, CCSD(T) 0.08 (on 12). Between like-charged cases that differ only in the ion or the ligand, the 104 changes were off by 35% of their measured mean size, and 96% of the 83 of 0.2 V or more had the right sign. Within one oxidation state, the 46 changes were off by 14% of their measured mean size, and 100% of the 35 of 0.2 V or more had the right sign. The check of ωB97M-V, whose marks were 0.3 V, 50% and 85%, was passed. For the 5 with this case's charges, the mean error was +0.05, with a standard deviation of 0.33. Too few have this ion or this ligand to give an error for those.", "scatter": "Independent searches of one solute's outer waters scatter by about 6 kJ/mol, which here is a standard deviation of about 0.08 in the value.", "standard potential against the hydrogen electrode, in V": {"ωB97M-V": 0.79, "PBE0-D3(BJ)": 0.58, "r²SCAN-D4": 0.11}, "agreement": "The 3 methods agree in sign, and span 0.68, or 86% of ωB97M-V's value. They share the structures and the model of the water, whose errors aren't in that spread."}, {"model": "with no outer waters", "equation": "[VOF(OH)₂] + H₂O + e⁻ ⇌ [VOF(OH)₂(H₂O)]⁻", "known_error": "Against 76 potentials that were measured, or follow from measured constants, ωB97M-V's values with no outer waters were 0.47 V off on average (83% of their mean size), with a mean error of +0.43. The other methods' average misses were: PBE0-D3(BJ) 0.36, r²SCAN-D4 0.27, LC-ωPBE-D3(BJ) 0.44, CCSD(T) 0.29 (on 12). Between like-charged cases that differ only in the ion or the ligand, the 104 changes were off by 29% of their measured mean size, and 99% of the 83 of 0.2 V or more had the right sign. Within one oxidation state, the 46 changes were off by 18% of their measured mean size, and 100% of the 35 of 0.2 V or more had the right sign. The check of ωB97M-V, whose marks were 0.3 V, 50% and 85%, was missed. For the 5 with this case's charges, the mean error was +0.32, with a standard deviation of 0.23. Too few have this ion or this ligand to give an error for those.", "standard potential against the hydrogen electrode, in V": {"ωB97M-V": 0.56, "PBE0-D3(BJ)": 0.21, "r²SCAN-D4": -0.21, "LC-ωPBE-D3(BJ)": 0.33}, "agreement": "The 4 methods differ in sign, and span 0.77, or 138% of ωB97M-V's value. They share the structures and the model of the water, whose errors aren't in that spread.", "in_another_continuum": {"ωB97M-V in C-PCM": 0.48}}], "free_energy's_parts_kJ_per_mol, with H₂ as the reductant": {"ωB97M-V energy in a vacuum": 1289.4, "ωB97M-V SMD solvation": -238.8, "the protons' cited hydration": -1112.5, "B3LYP-D4 nuclear motion, with spin and symmetry": 8.3, "total with no outer waters": -53.7, "ωB97M-V change to the model with outer waters": -22.9, "total with 12 outer waters": -76.6}, "species": [{"species": "[VOF(OH)₂]", "spin": "singlet", "coordination_number": 4, "shape": "tetrahedral", "bonds_to_the_centre": [{"donor": "F", "B3LYP-D4_lengths_Å": [1.768], "ωB97M-V_bond_orders": [0.71]}, {"donor": "O", "B3LYP-D4_lengths_Å": [1.57], "ωB97M-V_bond_orders": [2.04]}, {"donor": "OH", "B3LYP-D4_lengths_Å": [1.755, 1.756], "ωB97M-V_bond_orders": [1.01, 1.01]}], "ωB97M-V_charges_e": {"V": 1.56, "F": -0.51, "OH, on average": -0.29, "O": -0.48}, "most_positive_proton": {"on": "O", "ωB97M-V_charge_e": 0.437, "B3LYP-D4_bond_length_Å": 0.975}, "ωB97M-V_levels_eV": {"highest filled": -12.047, "lowest empty": -0.492}, "ωB97M-V_dipole_D": 3.19, "ωB97M-V_SMD_solvation_energy_kJ_per_mol": -49.9, "B3LYP-D4_zero_point_energy_kJ_per_mol": 84.1, "symmetry_number": 1, "searched": {"relaxations by the learned potential": 264, "constitutions ranked by DFT": 16, "forms that DFT began to relax": 8}, "other_forms": [{"form": "[VO₂F(H₂O)₃]", "spin": "singlet", "shape": "octahedral", "donors": {"F": 1, "O": 2, "H₂O": 3}, "free_energy_above_it_with_no_outer_waters_kJ_per_mol": {"ωB97M-V": 29.0, "PBE0-D3(BJ)": 39.9, "r²SCAN-D4": 28.3, "LC-ωPBE-D3(BJ)": 37.2}}, {"form": "[VO₂F(H₂O)₂]", "spin": "singlet", "shape": "trigonal bipyramidal", "donors": {"F": 1, "O": 2, "H₂O": 2}, "free_energy_above_it_with_no_outer_waters_kJ_per_mol": {"ωB97M-V": 23.4, "PBE0-D3(BJ)": 31.0, "r²SCAN-D4": 27.2, "LC-ωPBE-D3(BJ)": 27.1}}], "B3LYP-D4_harmonic_wavenumbers_cm⁻¹": "200 219 251 257 280 352 374 653 661 701 764 795 1081 3733 3741", "B3LYP-D4_atoms_Å": "V 0.000 0.000 0.000; F -1.092 -0.958 -1.008; O -0.622 0.072 1.640; O 0.104 1.450 -0.593; O 1.585 -0.754 0.013; H 2.362 -0.328 -0.392; H -0.933 0.905 2.039", "forms_compared_with_outer_waters": {"about": "Each is from its own search, and as DFT left it. Their free energies are by ωB97M-V and the learned potential's vibrations, and are unsure by about 10 kJ/mol. ", "forms": [{"form": "[VOF(OH)₂]", "spin": "singlet", "shape": "tetrahedral", "donors": {"F": 1, "OH": 2, "O": 1}, "free_energy_kJ_per_mol": 0}, {"form": "[VO₂F(H₂O)₃]", "spin": "singlet", "shape": "octahedral", "donors": {"F": 1, "O": 2, "H₂O": 3}, "free_energy_kJ_per_mol": 8}]}, "its_clusters_with_outer_waters": [{"hydrogen_bonds_given_to_the_outer_waters": 2, "hydrogen_bonds_taken_from_them": 2, "ωB97M-V_charge_on_them_e": 0.22, "B3LYP-D4_bonds_to_the_centre_Å": {"F": [1.779], "O": [1.581], "OH": [1.736, 1.744]}, "ωB97M-V_chemical_potential_less_that_with_no_outer_waters_kJ_per_mol": 2.8}], "the_first_cluster's_B3LYP-D4_atoms_Å": "V 0.000 0.000 0.000; F -0.912 -1.442 0.501; O -0.178 1.268 1.172; O -0.541 0.541 -1.384; O 1.692 -0.381 -0.181; H 2.236 -0.001 -0.978; H -0.563 2.205 0.890; O 2.711 3.168 -1.079; H 2.596 3.015 -0.112; H 1.817 3.442 -1.400; O 0.019 6.531 -2.694; H -0.535 7.019 -2.063; H 0.877 6.984 -2.661; O -0.346 2.312 -4.144; H 0.364 1.626 -4.232; H -0.293 2.834 -4.958; O 5.447 -0.277 -1.078; H 5.053 -0.523 -0.208; H 6.114 0.395 -0.873; O 1.589 0.372 -4.299; H 2.202 0.471 -3.531; H 2.149 0.460 -5.084; O 3.074 0.696 -2.022; H 3.994 0.406 -1.796; H 2.993 1.645 -1.714; O 4.319 1.335 2.829; H 4.142 1.115 3.756; H 4.246 0.479 2.341; O 0.192 3.867 -1.954; H 0.142 4.808 -2.241; H -0.027 3.321 -2.750; O -0.988 3.550 0.470; H -0.428 4.145 1.029; H -0.623 3.656 -0.447; O 2.274 2.694 1.627; H 1.531 2.060 1.583; H 3.003 2.230 2.110; O 4.020 -0.884 1.234; H 3.116 -0.804 0.850; H 4.071 -1.778 1.607; O 0.778 4.943 2.065; H 1.188 5.703 1.624; H 1.439 4.213 1.988"}, {"species": "[VOF(OH)₂(H₂O)]⁻", "spin": "doublet", "spins_tried": ["doublet"], "ωB97M-V_⟨S²⟩": 0.76, "coordination_number": 5, "shape": "distorted trigonal bipyramidal", "opposite_each_other": ["F and H₂O"], "bonds_to_the_centre": [{"donor": "F", "B3LYP-D4_lengths_Å": [1.897], "ωB97M-V_bond_orders": [0.5]}, {"donor": "O", "B3LYP-D4_lengths_Å": [1.626], "ωB97M-V_bond_orders": [1.8]}, {"donor": "OH", "B3LYP-D4_lengths_Å": [1.899, 1.899], "ωB97M-V_bond_orders": [0.62, 0.62]}, {"donor": "H₂O", "B3LYP-D4_lengths_Å": [2.149], "ωB97M-V_bond_orders": [0.26]}], "ωB97M-V_charges_e": {"V": 1.45, "F": -0.68, "O": -0.74, "OH, on average": -0.59, "H₂O": 0.15}, "ωB97M-V_spin_on_the_centre": 1.07, "most_positive_proton": {"on": "O", "ωB97M-V_charge_e": 0.432, "B3LYP-D4_bond_length_Å": 0.972}, "ωB97M-V_levels_eV": {"highest filled": -9.0, "lowest empty": 0.812}, "ωB97M-V_dipole_D": 6.68, "ωB97M-V_SMD_solvation_energy_kJ_per_mol": -319.5, "B3LYP-D4_zero_point_energy_kJ_per_mol": 145.7, "symmetry_number": 1, "searched": {"relaxations by the learned potential": 264, "constitutions ranked by DFT": 14, "forms that DFT began to relax": 12}, "other_forms": [{"form": "[VOF(OH)₂]⁻", "spin": "doublet", "shape": "tetrahedral", "donors": {"F": 1, "OH": 2, "O": 1}, "free_energy_above_it_with_no_outer_waters_kJ_per_mol": {"ωB97M-V": 15.8, "PBE0-D3(BJ)": 10.4, "r²SCAN-D4": 18.0, "LC-ωPBE-D3(BJ)": 11.4}}], "B3LYP-D4_harmonic_wavenumbers_cm⁻¹": "104 131 167 204 221 228 258 272 306 350 364 442 482 557 565 613 706 723 952 1567 3743 3790 3793 3816", "B3LYP-D4_atoms_Å": "V 0.000 0.000 0.000; F 1.024 1.416 0.737; O -1.387 0.738 -0.420; O 0.004 -0.862 1.692; O -0.557 -1.968 -0.660; O 1.296 -0.192 -1.375; H -0.537 -2.625 0.056; H 1.952 0.522 -1.361; H 0.025 -2.315 -1.356; H 0.367 -0.300 2.393", "forms_compared_with_outer_waters": {"about": "Each is from its own search, and as DFT left it. Their free energies are by ωB97M-V and B3LYP-D4's vibrations, since the learned potential's were in doubt here.", "forms": [{"form": "[VOF(OH)₂(H₂O)]⁻", "spin": "doublet", "shape": "square pyramidal", "donors": {"F": 1, "O": 1, "OH": 2, "H₂O": 1}, "free_energy_kJ_per_mol": 0}, {"form": "[VOF(OH)₂(H₂O)]⁻", "spin": "doublet", "shape": "trigonal bipyramidal", "donors": {"F": 1, "O": 1, "OH": 2, "H₂O": 1}, "free_energy_kJ_per_mol": 8}]}, "its_clusters_with_outer_waters": [{"hydrogen_bonds_given_to_the_outer_waters": 3, "hydrogen_bonds_taken_from_them": 5, "ωB97M-V_charge_on_them_e": -0.23, "B3LYP-D4_bonds_to_the_centre_Å": {"F": [1.912], "O": [1.609], "OH": [1.919, 1.945], "H₂O": [2.071]}, "ωB97M-V_chemical_potential_less_that_with_no_outer_waters_kJ_per_mol": -18.1}], "the_first_cluster's_B3LYP-D4_atoms_Å": "V 0.000 0.000 0.000; F -0.487 -1.825 0.297; O -0.889 0.553 -1.222; O 1.268 1.392 0.489; O 1.666 -0.833 -0.906; O -0.928 0.436 1.623; O 3.706 -1.384 2.540; H 1.002 1.897 1.271; H 2.537 -0.480 -0.610; H 1.766 -1.826 -0.978; H -1.528 -0.259 1.965; H 2.979 -1.105 3.153; H 3.741 -0.703 1.832; O -0.278 4.587 0.898; H -1.012 3.938 1.028; H 0.197 4.273 0.095; O 0.193 1.477 3.850; H 0.643 2.300 3.552; H -0.234 1.113 3.028; O 3.023 -3.738 1.480; H 3.318 -2.871 1.882; H 3.665 -4.406 1.764; O 2.146 -3.443 -1.087; H 2.508 -3.627 -0.185; H 1.339 -3.977 -1.146; O -2.558 -1.448 2.995; H -3.049 -0.932 3.652; H -1.821 -1.867 3.500; O -2.273 2.727 1.337; H -2.685 2.910 2.194; H -1.794 1.858 1.461; O 1.399 3.817 2.914; H 0.819 4.133 2.173; H 2.253 3.627 2.498; O 0.272 -3.858 1.846; H 1.252 -3.894 1.765; H 0.001 -3.130 1.240; O 3.686 0.432 0.435; H 4.367 1.038 0.110; H 2.841 0.967 0.536; O 1.733 -0.745 4.329; H 1.248 0.102 4.168; H 1.030 -1.433 4.303; O -0.329 -2.623 4.138; H -0.082 -3.162 3.333; H -0.447 -3.261 4.858; O 1.173 3.457 -1.225; H 2.061 3.842 -1.272; H 1.273 2.646 -0.653"}], "notes_on_the_results": {"doubts": ["[VOF(OH)₂]: Other clusters with outer waters were dropped as DFT relaxed them (in 3 attempts, a hydroxide or hydronium ion split off), so any that lasted may be untypical."]}, "run_times": ["a search by a learned potential (OrbMol-v2, with a cheap continuum), with single points by B3LYP-D4 in C-PCM water in PySCF, 2 runs (3 to 13 atoms): 18 to 211 s each on 8 vCPUs (AMD EPYC).", "relaxation of the likeliest forms by B3LYP-D4 in C-PCM water, in PySCF, 3 runs (13 atoms): 193 to 408 s each on 8 vCPUs (Intel Xeon).", "a search by a learned potential (OrbMol-v2, with a cheap continuum), with single points and forces by B3LYP-D4 in C-PCM water in PySCF, 2 runs (13 to 16 atoms): 172 to 177 s each on 8 vCPUs (AMD EPYC, Intel Xeon).", "relaxation of the likeliest forms by B3LYP-D4 in C-PCM water, in PySCF, 2 runs (3 to 10 atoms): 17 to 147 s each on 4 vCPUs (AMD EPYC).", "vibrations by B3LYP-D4 in C-PCM water, in PySCF, 6 runs (2 to 10 atoms): 5 to 221 s each on 4 vCPUs (AMD EPYC).", "def2-TZVPD single points in PySCF, in four functionals in SMD water, and in ωB97M-V also in C-PCM and a vacuum, 10 runs (2 to 13 atoms): 5 to 380 s each on 4 vCPUs (AMD EPYC, Intel Xeon).", "vibrations by B3LYP-D4 in C-PCM water, in PySCF (13 atoms): 125 s on 16 vCPUs (AMD EPYC).", "a search for forms with more bound waters by a learned potential (OrbMol-v2, with a cheap continuum), with single points by B3LYP-D4 in C-PCM water in PySCF, 2 runs (13 to 16 atoms): 39 to 49 s each on 8 vCPUs (AMD EPYC).", "a search of outer waters by a learned potential (OrbMol-v2, with a cheap continuum), 4 runs (43 to 49 atoms): 526 to 835 s each on 32 vCPUs (AMD EPYC, Intel Xeon).", "relaxation with outer waters by B3LYP-D4 in C-PCM water, in PySCF, 8 runs (43 to 49 atoms): 747 to 2,032 s each on 16 vCPUs (AMD EPYC, Intel Xeon).", "a search of outer waters by a learned potential (OrbMol-v2, with a cheap continuum), with a closed-shell stand-in for the centre, 4 runs (43 to 49 atoms): 734 to 1,673 s each on 32 vCPUs (AMD EPYC, Intel Xeon).", "def2-TZVPD single points in PySCF, in three functionals in SMD water, 4 runs (43 to 49 atoms): 789 to 1,359 s each on 16 vCPUs (AMD EPYC, Intel Xeon).", "vibrations with outer waters by B3LYP-D4 in C-PCM water, in PySCF, 6 runs (43 to 49 atoms): 1,357 to 2,133 s each on 32 vCPUs (AMD EPYC, Intel Xeon).", "a search by a learned potential (OrbMol-v2, with a cheap continuum and a closed-shell stand-in for the centre), with single points and forces by B3LYP-D4 in C-PCM water in PySCF (13 atoms): 140 s on 8 vCPUs (AMD EPYC).", "relaxation by B3LYP-D4 in C-PCM water, in PySCF (2 atoms): 17 s on 4 vCPUs (AMD EPYC)."]}